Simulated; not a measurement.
{"formula": "MgAgGa", "space_group": "P-62m", "property": "orbital make-up of the electronic states", "method": {"name": "r²SCAN, with Löwdin's projections of the states", "program": "our DFT code", "known_error": "In our tests on 61 crystals, our DFT code and VASP agreed within 0.05 eV on a centre and 1 point on a share nine times in ten, but another choice of orbitals often changes a share by 10 to 60% of itself, and typically moves a centre by 0.1 eV, or by 0.3 for an early metal's d and 0.7 for a metal's p."}, "notes": ["Our DFT code projects the states on free atoms' orbitals, made orthogonal by Löwdin's method, and our own script averages over energy, so counts and shares are approximate.", "A shell's centre is the mean energy of the middle 80% of its filled states, over all its element's atoms, and its marks are the means around their 10% and 90% points. Its count includes its share of the bonds, so a formally empty shell has one too.", "Energies are from the Fermi level, and states are counted down to −12 eV, or −17 for Ga 4s and Ga 4p. A shell may have gaps between its marks, so its centre is a mean and needn't be a level. Weight in a distant band can pull a mark far out, and the centre too.", "Densities of states are of both spins, and are converged to about 5%, except beside narrow peaks and in dips. Those at the Fermi level are averaged over about 0.1 eV, so beside a steep edge they take in its tail.", "The rest of the states lies in shells that aren't named, such as most elements' outer s, or in no orbital, as between the atoms. Most metals' empty p shells aren't projected on, so their neighbours' counts and shares take in part of that weight."], "caution": "The crystal's structure or ground state is in some doubt; see the notes after the results.", "structure": {"cell": {"a": 7.673, "c": 3.121}, "sites": [["Mg", "3f", 0.3689, 0, 0], ["Ag", "1a", 0, 0, 0], ["Ag", "2d", "1/3", "2/3", 0.5], ["Ga", "3g", 0.7033, 0, 0.5]], "relaxed_in": "r²SCAN", "starting_structure": "a calculated one from the Open Quantum Materials Database"}, "values": {"filled_shells": {"Ag 4d": {"electrons_per_atom": 9.8, "centre_eV": -5.71, "lower_mark_eV": -6.4, "upper_mark_eV": -4.7}, "Ga 4s": {"electrons_per_atom": 1.5, "centre_eV": -6.35, "lower_mark_eV": -9.0, "upper_mark_eV": -1.7}, "Ga 4p": {"electrons_per_atom": 2.9, "centre_eV": -3.15, "lower_mark_eV": -6.9, "upper_mark_eV": -0.6}}, "states_at_the_fermi_level_per_eV_per_atom": 0.27, "mean_states_per_eV_per_atom_in_ranges_from_the_fermi_level": {"−1.5 to 0 eV": 0.28, "−0.3 to 0 eV": 0.23, "0 to 0.3 eV": 0.25, "0 to 1.5 eV": 0.28}, "shares_at_the_fermi_level_percent": {"Ga 4p": 56, "Ga 4s": 8, "Ag 4d": 5, "the rest": 31}, "states_at_the_fermi_level_per_eV_per_atom_of_its_element": {"Ag 4d": 0.041, "Ga 4s": 0.067, "Ga 4p": 0.45}}, "ground_state": {"method": "r²SCAN", "program": "our DFT code", "energy_above_hull_meV_per_atom": 0, "magnetic_order": "none"}, "notes_on_the_results": {"notes": ["Within 1.5 eV of the Fermi level the density of states, per eV and atom and averaged over about 0.1 eV, is highest (0.35) at the upper end of that range. Within 1.5 eV of the Fermi level it is lowest (0.22) at −0.20 eV.", "The remaining notes are on the crystal's structure and ground state.", "Learned potentials relaxed some other structures of this formula and put them higher, and DFT didn't calculate them, so one may still be lower."]}, "run_times": {"this_property": ["Our DFT code, r²SCAN single point with density of states (9 atoms, 396 k-points, 2,100-point k-mesh for the density of states): 21 s on 16 vCPUs (AMD EPYC)."]}}